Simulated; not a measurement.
{"formula": "YCoF7", "space_group": "P2_1/c", "property": "effective masses", "method": {"name": "r²SCAN+U without spin–orbit coupling or phonons, as the bare bands' conductivity masses, averaged over each edge's carriers at 300 K", "program": "The DFT code and BoltzTraP2 26.3.1"}, "notes": ["A carrier's mass is the harmonic mean over directions.", "The distance to the next band is the least at one k-point, among the states within 0.1 eV of the edge.", "The moments are held in their order, which a real crystal may have lost at 300 K. Another order, even of nearly the same energy, can halve or double a heavy mass.", "Values are capped at 50 mₑ. A heavier mass is only rough, and the interpolation's noise can make it far too light.", "These masses can depend strongly on the U, and with the same U two codes differed by a quarter in one of our tests. Real carriers in such a crystal may hop as small polarons, which are left out.", "Coordinates of k are in the reciprocal axes of the conventional cell.", "The remaining notes are on the crystal's structure and ground state.", "In our tests on five chlorides and bromides, the gap in r²SCAN with a U was up to 1.5 eV too narrow. We have tested no fluoride, whose gap may be several eV too narrow.", "r²SCAN+U can choose the wrong magnetic order, or give one to a crystal that really has none."], "caution": "Some of these results are doubtful; see the notes after them.", "structure": {"cell": {"a": 8.579, "b": 5.24, "c": 11.527, "beta": 117.95}, "sites": [["Y", "4e", 0.1903, 0.2364, 0.2641], ["Co", "4e", 0.2743, 0.7407, 0.0429], ["F", "4e", 0.0347, 0.6096, 0.7249], ["F", "4e", 0.041, 0.7402, 0.955], ["F", "4e", 0.2612, 0.5615, 0.1709], ["F", "4e", 0.2718, 0.0262, 0.1263], ["F", "4e", 0.2818, 0.0492, 0.4634], ["F", "4e", 0.2941, 0.5782, 0.4199], ["F", "4e", 0.4914, 0.2263, 0.3633]], "relaxed_in": "r²SCAN+U (U = 2.3 eV on Co)", "starting_structure": "a guess, made by putting other elements into another crystal's structure, and relaxing or resizing it with learned potentials"}, "values": {"electron_mass_mₑ": "over 50", "electron_masses_by_direction_mₑ": {"along b": "over 50", "at 6° from the normal to the ab plane": "over 50", "at 6° from a": "over 50"}, "electron_density_of_states_mass_mₑ": 24, "effective_density_of_conduction_states_at_300_K_per_cm3": 2.9e+21, "conduction_bottom_at": "zone-boundary point k = (0.5, 0, 0)", "distance_to_the_next_conduction_band_of_its_spin_eV": 0.0, "hole_mass_mₑ": 16, "hole_masses_by_direction_mₑ": {"at 16° from the normal to the ab plane": 7.4, "along b": 24, "at 16° from a": "over 50"}, "hole_density_of_states_mass_mₑ": 11, "effective_density_of_valence_states_at_300_K_per_cm3": 9.3e+20, "valence_top_at": "Γ", "distance_to_the_next_valence_band_of_its_spin_eV": 0.0}, "ground_state": {"method": "r²SCAN+U", "program": "dft", "energy_above_hull_meV_per_atom": 0, "magnetic_order": "antiferromagnetic", "kind_of_order_is_decided_in_this_method": false}, "notes_on_the_results": {"notes": ["The conduction band comes within 0.02 eV of its bottom at Γ too.", "Electrons, whose edge lies at the zone-boundary point k = (0.5, 0, 0): 80 mₑ along b, 240 at 6° from the normal to the ab plane and 960 at 6° from a, with a harmonic mean of 170. Their band comes within 0.02 eV of that edge at Γ, where the gap counts as direct. Their density-of-states mass, with all bands and valleys, is 24.0 mₑ. At the edge's own wavevector, the next band of its spin lies 0.06 eV higher. Among the states within 0.1 eV of the edge, that vertical distance falls to zero.", "Holes, whose edge lies at Γ: 7.41 mₑ at 16° from the normal to the ab plane, 23.9 along b and 100 at 16° from a, with a harmonic mean of 16.1. Their density-of-states mass, with all bands and valleys, is 11.1 mₑ. At the edge's own wavevector, the next band of its spin lies 0.17 eV lower. Among the states within 0.1 eV of the edge, that vertical distance falls to zero.", "The gap of these bands, 1.97 eV, is well under HSE06's, 3.55, but HSE06 can overstate the gaps of such compounds, so either may be the nearer.", "The remaining notes are on the crystal's structure and ground state.", "The magnetic order is undecided, since the lowest states are too close to rank with confidence.", "The gap depends on the order: in r²SCAN+U and on the same k-points, another state, with a net moment of 0.5 μB per formula unit, has a gap that is 0.10 eV narrower."], "on_the_method": {"known_error": "We have no test on magnets or on bands as narrow as its electrons' and holes', whose masses depend strongly on the functional and the U, and whose real carriers often hop as small polarons."}}, "run_times": {"this_property": ["r²SCAN+U single point with band energies, 8 runs (36 atoms, 96 k-points, spin-polarised): from 63 s (bands at 1 k-point) to 3.6 min (bands at 160 k-points) on 16 vCPUs (AMD EPYC), summing to 20 min.", "BoltzTraP2, band interpolation and Boltzmann transport (36 atoms, 22 bands, 244 irreducible k-points): 7 s on 4 vCPUs (Intel Xeon).", "Together these used 5.3 vCPU-hours."]}}